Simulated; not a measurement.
{"formula": "ScZrSb", "space_group": "I4/mmm", "property": "orbital make-up of the electronic states", "method": {"name": "r²SCAN, with Löwdin's projections of the states", "program": "our DFT code", "known_error": "In our tests on 61 crystals, our DFT code and VASP agreed within 0.05 eV on a centre and 1 point on a share nine times in ten, but another choice of orbitals often changes a share by 10 to 60% of itself, and typically moves a centre by 0.1 eV, or by 0.3 for an early metal's d and 0.7 for a metal's p."}, "notes": ["Our DFT code projects the states on free atoms' orbitals, made orthogonal by Löwdin's method, and our own script averages over energy, so counts and shares are approximate.", "A shell's centre is the mean energy of the middle 80% of its filled states, over all its element's atoms, and its marks are the means around their 10% and 90% points. Its count includes its share of the bonds, so a formally empty shell has one too.", "Energies are from the Fermi level, and states are counted down to −17 eV. A shell may have gaps between its marks, so its centre is a mean and needn't be a level. Weight in a distant band can pull a mark far out, and the centre too.", "Densities of states are of both spins, and are converged to about 5%, except beside narrow peaks and in dips. Those at the Fermi level are averaged over about 0.1 eV, so beside a steep edge they take in its tail.", "The rest of the states lies in shells that aren't named, such as most elements' outer s, or in no orbital, as between the atoms. Most metals' empty p shells aren't projected on, so their neighbours' counts and shares take in part of that weight.", "The d shell of Sc is wide enough to take in part of the neighbours' states, so its weight in the filled states and at the Fermi level can be too high.", "These states are calculated without spin–orbit coupling, which would split Sb 5p."], "structure": {"cell": {"a": 4.169, "c": 15.924}, "sites": [["Sc", "4e", 0, 0, 0.174], ["Zr", "4c", 0, 0.5, 0], ["Sb", "4e", 0, 0, 0.3588]], "relaxed_in": "r²SCAN", "starting_structure": "a calculated one from the Alexandria database"}, "values": {"filled_shells": {"Sc 3d": {"electrons_per_atom": 1.9, "centre_eV": -1.66, "lower_mark_eV": -5.4, "upper_mark_eV": -0.1}, "Zr 4d": {"electrons_per_atom": 3.3, "centre_eV": -1.59, "lower_mark_eV": -4.5, "upper_mark_eV": -0.3}, "Sb 5s": {"electrons_per_atom": 1.5, "centre_eV": -10.11, "lower_mark_eV": -10.6, "upper_mark_eV": -8.7}, "Sb 5p": {"electrons_per_atom": 3.9, "centre_eV": -3.41, "lower_mark_eV": -4.8, "upper_mark_eV": -2.1}}, "states_at_the_fermi_level_per_eV_per_atom": 1.08, "mean_states_per_eV_per_atom_in_ranges_from_the_fermi_level": {"−1.5 to 0 eV": 0.76, "−0.3 to 0 eV": 0.95, "0 to 0.3 eV": 0.87, "0 to 1.5 eV": 0.7}, "shares_at_the_fermi_level_percent": {"Sc 3d": 45, "Zr 4d": 37, "Sb 5p": 3, "the rest": 14}, "states_at_the_fermi_level_per_eV_per_atom_of_its_element": {"Sc 3d": 1.44, "Zr 4d": 1.21, "Sb 5s": 0.013, "Sb 5p": 0.1}}, "ground_state": {"method": "r²SCAN", "program": "our DFT code", "energy_above_hull_meV_per_atom": 7, "magnetic_order": "none"}, "notes_on_the_results": {"notes": ["Within 1.5 eV of the Fermi level the density of states, per eV and atom and averaged over about 0.1 eV, is highest (1.10) at −0.05 eV. It stays above half of that from −1.33 to +0.47 eV. Within 1.5 eV of the Fermi level it is lowest (0.37) at +0.65 eV.", "The remaining notes are on the crystal's structure and ground state.", "The crystal lies 7 meV per atom above another structure of this formula, one from our own calculations in space group P4/nmm."]}, "run_times": {"this_property": ["Our DFT code, r²SCAN single point with density of states (6 atoms, 9×9×9 k-mesh, 16×16×16 k-mesh for the density of states): 17 s on 16 vCPUs (AMD EPYC)."]}}